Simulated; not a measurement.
{"formula": "Ba12MgIn7", "space_group": "R-3", "property": "relaxed structure and formation energy", "method": {"name": "r²SCAN", "program": "dft", "known_error": "On alloys and other crystals with few anions or none in our tests, it missed measured formation enthalpies by 0.05 eV per atom and volumes by 1.5% on average. Its competing phases and elements may have used any of our builds. Put on one zero, their energies agreed within 0.13 meV per atom in nine of ten, but about one magnetic run in fifty ended in another state."}, "notes": ["A learned potential took the relaxation's first steps, and DFT finished it. No distortion of lower symmetry was looked for, except any that an order of spins or orbitals brings, so the crystal may be unstable against one.", "The hull is built from a list of measured and predicted phases of these elements, in the same method. Most of those were relaxed by a learned potential and then loosely by DFT, which in a few left the potential's cell as it was.", "The states at the Fermi level are averaged over about 0.1 eV.", "A label such as Ba1 counts that element's sites, in the structure's order.", "The formation energy is relative to bcc Ba, hcp Mg and tetragonal In.", "Our list of phases has no other structure of this formula, so none was compared."], "caution": "Some of these results are doubtful; see the notes after them.", "structure": {"cell": {"a": 17.488, "c": 10.899}, "sites": [["Ba", "18f", 0.0301, 0.4394, 0.3098], ["Ba", "18f", 0.0398, 0.1701, 0.271], ["Mg", "3a", 0, 0, 0], ["In", "3b", 0, 0, 0.5], ["In", "18f", 0.0455, 0.1857, 0.938]], "relaxed_in": "r²SCAN", "before_relaxation": {"source": "a calculated one from the Alexandria database", "space_group": "R-3", "cell": {"a": 17.233, "c": 10.975}, "sites": [["Ba", "18f", 0.037, 0.4405, 0.2998], ["Ba", "18f", 0.0385, 0.1719, 0.2656], ["Mg", "3a", 0, 0, 0], ["In", "3b", 0, 0, 0.5], ["In", "18f", 0.0484, 0.1928, 0.9376]]}}, "values": {"formation_energy_eV_per_atom": -0.367, "energy_above_hull_meV_per_atom": 86, "cohesive_energy_eV_per_atom": 2.51, "band_gap_eV": 0.0, "states_at_fermi_level_per_eV_per_atom": 0.39, "unenhanced_sommerfeld_coefficient_mJ_per_K2_per_mol_of_atoms": 0.92, "density_g_per_cm3": 4.27, "volume_Å3_per_atom": 48.11, "magnetic_order": "ferromagnetic", "kind_of_order_is_decided_in_this_method": true, "net_moment_μB_per_formula_unit": 2.94, "dimensions_of_bonding": 3, "is_polar": false, "nearest_neighbours_Å": {"Mg–In": 3.01, "Ba–In": 3.48}, "neighbours": {"Ba1": "3 In (1 at 3.48, 1 at 3.57 and 1 at 3.71 Å) and 6 Ba at 4.21 to 4.63 Å", "Ba2": "4 In at 3.60 to 3.67 Å, 1 Mg at 4.00 Å and 8 Ba at 4.21 to 4.82 Å", "Mg": "6 In at 3.01 Å and 6 Ba at 4.00 Å [icosahedron]", "In1": "6 Ba at 3.67 Å [octahedron, angles 79 to 101°]", "In2": "1 Mg at 3.01 Å, 2 In at 3.23 Å and 6 Ba at 3.48 to 3.71 Å"}, "lowest_mixture_of_other_formulas": [{"formula": "Ba28In11", "space_group": "Imm2", "share_of_atoms": 0.459, "formation_energy_eV_per_atom": -0.395, "structure_is_by_analogy": true}, {"formula": "BaIn", "space_group": "Cmcm", "share_of_atoms": 0.341, "formation_energy_eV_per_atom": -0.579, "structure_is_from": "the Materials Project"}, {"formula": "Ba2MgIn", "space_group": "Cmcm", "share_of_atoms": 0.2, "formation_energy_eV_per_atom": -0.375, "structure_is_from": "Alexandria"}], "energy_above_that_mixture_meV_per_atom": 86}, "notes_on_the_results": {"notes": ["DFT often gives a metal weak moments that the real one lacks, so this one's may not be real."]}, "run_times": {"relaxation_and_ground_state": ["The learned potential PET-MAD, first guess at the structure, which DFT may not use (20 atoms): 10 s on 4 vCPUs (AMD EPYC).", "r²SCAN single point, 7 runs (spin-polarised): from 33 s (20 atoms, 32 k-points, light settings) to 4.1 min (80 atoms, 16 k-points, light settings) on 16 vCPUs (Intel Xeon), summing to 12 min.", "r²SCAN single point (20 atoms, 32 k-points, light settings): 28 s on 4 vCPUs (Intel Xeon).", "r²SCAN relaxation, 6 runs (spin-polarised): from 87 s (20 atoms, 54 k-points, 6 steps) to 21 min (80 atoms, 16 k-points, 8 steps) on 16 vCPUs (Intel Xeon), summing to 40 min.", "r²SCAN relaxation (80 atoms, 32 k-points, spin-polarised, 2 steps): 6.8 min on 32 vCPUs (Intel Xeon).", "r²SCAN single point with band energies (20 atoms, 128 k-points, bands at 40 k-points, spin-polarised): 2.2 min on 16 vCPUs (Intel Xeon).", "Together these used 18 vCPU-hours."]}}